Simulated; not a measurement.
{"formula": "MgZn3O4", "space_group": "Pmn2_1", "property": "point defect", "of": {"defect": "Li on Zn's site", "site": ["Zn", "4b", 0.2499, 0.3342, 0.5]}, "method": {"name": "r²SCAN supercell at one k-point, searched from several starting structures in PBEsol, corrected for its size, and set against HSE06's band edges", "program": "VASP 6.6.1, with our DFT code for the band edges and the permittivity, and pydefect 0.10.1 for the correction", "known_error": "Twenty-four acceptors' levels were 0.26 eV from measured ones on average, and mostly too deep, and localised holes were up to 0.8 eV too deep; formation energies were 0.5 eV off for Schottky and Frenkel pairs, nearly all in halides, and a like calculation of neutral oxygen vacancies was 0.8 eV off."}, "notes": ["Charges from +1 to −1 were calculated, in a supercell of 64 atoms whose images lie 10.0 Å apart. There, at one mean-value k-point, away from Γ, VASP relaxed nine defect structures with PBEsol, and then, with r²SCAN, the best at each charge that the defect held. A relaxation stops, often at its first step in the second functional, once it is predicted to gain under 4 meV more in the first or 8 meV in the second, and that gain is counted. One that runs out of steps may have up to 50 meV left. The size correction (after Kumagai and Oba) uses a static permittivity of 7.6 to 8.5 by axis. Of two sites it is on the one that is lowest at a charge of −1, by 0.00 eV in PBEsol. Its other charges were started only there, and on another site its levels may differ.", "The remaining notes are on the crystal's structure and ground state.", "The gap of an oxide of Zn, Cd, In or tetravalent Sn in r²SCAN is often half the real one."], "caution": "Some of these results are doubtful; see the notes after them.", "structure": {"cell": {"a": 6.486, "b": 5.617, "c": 5.187}, "sites": [["Mg", "2a", 0, 0.1659, 0], ["Zn", "2a", 0, 0.8307, 0.4997], ["Zn", "4b", 0.2499, 0.3342, 0.5], ["O", "2a", 0, 0.1657, 0.6195], ["O", "2a", 0, 0.8339, 0.1175], ["O", "4b", 0.2487, 0.3326, 0.1178]], "relaxed_in": "r²SCAN", "starting_structure": "a calculated one from the Alexandria database"}, "values": {"host_band_gap_eV": 3.2, "stable_charges": [0, -1], "further_charges_may_be_stable": true, "transition_levels": [{"charges": "0/-1", "above_valence_band_eV": 0.81, "below_conduction_band_eV": 2.4, "kind": "hole localised at the defect"}], "formation_energy_with_fermi_level_at_valence_band_top_eV": {"+1": 2.4, "0": 1.63, "-1": 2.44}, "formation_energy_with_fermi_level_in_mid_gap_eV": 0.84, "growth_for_these_energies": {"favours_the_defect": "most", "chemical_potentials_from_elements_at_0_K_eV": {"Li": -2.47, "Zn": -2.17}, "in_equilibrium_with": ["the phases into which the crystal would decompose, in its place", "O₂ gas at 1000 K and 1 bar", "solid MgO from the Materials Project", "solid Li₁₀Zn₄O₉ from the Materials Project"]}, "unpaired_electrons": {"0": 1, "-1": 0}, "capture_of_a_carrier": {"charge_before": 0, "captures": "electron", "zero_phonon_line_eV": 2.4, "relaxation_energy_eV": 0.69, "mean_phonon_energy_meV": 50, "huang_rhys_factor": 13.7, "classical_barrier_to_nonradiative_capture_eV": 1.05, "emission_peak_if_radiative_eV": 1.7, "emission_width_at_300_K_eV": 0.51}}, "ground_state": {"method": "r²SCAN", "program": "our DFT code", "energy_above_hull_meV_per_atom": 24, "magnetic_order": "none"}, "notes_on_the_results": {"notes": ["Aligned by the mean electrostatic potential, HSE06's valence-band top lies 0.92 eV below r²SCAN's, and its conduction-band bottom 0.34 eV above r²SCAN's, whose gap is 1.95 eV with the supercell's settings. Unless it is said below, a deep level stays put while those edges move, so its depth changes by that edge's shift.", "At the level (0/−1) the hole is localised on a single O (one with 1 Li, 1 Mg and 2 Zn neighbours). Its energy is taken from the orbital that it empties, in the distorted cell with that orbital filled, since r²SCAN would spread it out, and moves with the valence-band top from r²SCAN to HSE06. It isn't known whether the defect can turn positive, since no starting structure put a second hole into the first one's distortion.", "At a charge of −1, it has 4 O at 1.98 Å, where Zn had 4 O at 1.98 Å. At a charge of 0 the defect has the localised hole. 56% of its orbital is on one O, with 13% in all on two Zn and 6% on another O nearby. The first O's bond to Mg, of 1.93 Å, lengthens by 0.07 Å, its 2 bonds to Zn, of 1.93 Å, lengthen by 0.04 Å, and its bond to Li, of 1.98 Å, lengthens by 0.42 Å. The O moves 0.22 Å relative to those neighbours.", "At a charge of +1 it or the atoms near it can rearrange, but the best such structure that was found misses being stable by 0.77 eV where it comes nearest: it has 4 O at 1.86 to 1.95 Å, where Zn had 4 O at 1.98 Å, and lies 0.3 Å off the site, and 2 O atoms have moved 0.8 to 1.0 Å off their sites.", "These energies put the crystal 24 meV per atom above its competing phases of other formulas, which is within the functional's error, so it is taken as level with them, which narrows the chemical potentials' range or fixes them.", "At a charge of 0 the defect can capture an electron from the conduction-band bottom, which frees 2.40 eV. The atoms then move, by 1.8 amu^½ Å in mass-weighted distance, and give 0.69 eV to phonons, so the emission peaks at 1.70 eV. Of that relaxation, 0.25 eV is the correction for the cell's size, mostly for the ions' polarisation beyond it. The motion and its forces are only those within the cell. By the forces that set off that motion, the phonons' mean energy is 50 meV, and so the Huang–Rhys factor is 14. That makes the band 0.44 eV wide at half its height in the cold, and 0.51 eV at 300 K. The two states' parabolas cross 1.1 eV up, which is the classical barrier to capture without light. Any error in HSE06's gap passes into these energies. Stiff modes rule the phonons' mean energy, so the Huang–Rhys factor is a lower bound. In our tests in GaN, this method's emission peaks were 0.15 to 0.9 eV too low.", "O₂ is taken as no richer than at 1000 K and 1 bar, and all else is at 0 K. With the Fermi level less than 0.77 eV below the conduction-band bottom its energy is below zero, so it would form until it had pushed the Fermi level back.", "Only the nearest neighbours are listed, so longer bonds may be left out. HSE06 often makes so wide a gap too narrow, by a few tenths of an eV or, in the widest, by over 2 eV, so levels may lie further from one edge or both than is given, and one just inside the true gap may be missed. The edges' error also passes into the formation energies of charged states, and of those with a shallow or localised carrier."]}, "run_times": {"this_property": ["Our DFT code, r²SCAN single point (16 atoms, 48 k-points): 11 s on 4 vCPUs (AMD EPYC).", "Our DFT code, HSE06 single point with band energies (16 atoms, 54 k-points, bands at 1 k-point): 48 s on 16 vCPUs (AMD EPYC).", "Our DFT code, r²SCAN single point with band energies (16 atoms, 108 k-points, bands at 4 k-points): 14 s on 4 vCPUs (AMD EPYC).", "Our DFT code, r²SCAN DFPT Γ-point phonons, permittivity and Born charges with their ground state (16 atoms, 96 k-points, further k-points of its own for the field's response): 77 s on 16 vCPUs (AMD EPYC).", "pydefect, finite-size charge corrections, 11 runs: 2 to 3 s each on 4 vCPUs (AMD EPYC), summing to 24 s.", "Its runs, timed or not, include those on the perfect crystal, and any on an element, but not those behind its hull of competing phases."]}}